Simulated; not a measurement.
{"formula": "Cu2CdSiTeSe3", "space_group": "Cm", "property": "point defect", "of": {"defect": "Mg on Cu's site"}, "method": {"name": "r²SCAN supercell at one k-point, searched from several starting structures in PBEsol, corrected for its size, and set against HSE06's band edges", "program": "VASP 6.6.1, with our DFT code for the band edges and the permittivity, and pydefect 0.10.1 for the correction", "known_error": "Twenty donors' levels were 0.15 eV from measured ones on average, but the seven deeper than 0.1 eV were 0.4 off and the worst 1.4; formation energies were 0.5 eV off for Schottky and Frenkel pairs, nearly all in halides, and a like calculation of neutral oxygen vacancies was 0.8 eV off."}, "notes": ["Charges from +1 to −1 were calculated, in a supercell of 48 atoms whose images lie 10.7 Å apart. There, at one mean-value k-point, away from Γ, VASP relaxed ten defect structures with PBEsol, and then, with r²SCAN, the best at each charge that the defect held. A relaxation stops, often at its first step in the second functional, once it is predicted to gain under 4 meV more in the first or 8 meV in the second, and that gain is counted. One that runs out of steps may have up to 50 meV left. The size correction (after Kumagai and Oba) uses a static permittivity of 11.2 to 12.0 by axis.", "Only the nearest neighbours are listed, so longer bonds may be left out.", "The remaining notes are on the crystal's structure and ground state.", "r²SCAN puts Cu's and Ag's filled d levels too high, so such a compound's gap is typically 0.6 to 1.1 eV too narrow, and can close."], "caution": "Some of these results are doubtful; see the notes after them.", "structure": {"cell": {"a": 8.287, "b": 8.237, "c": 6.878, "beta": 126.03}, "sites": [["Cu", "4b", 0, 0.2373, 0], ["Cd", "2a", 0.4943, 0, 0.4776], ["Si", "2a", 0.9767, 0, 0.4798], ["Te", "2a", 0.3524, 0, 0.7599], ["Se", "2a", 0.8913, 0, 0.7448], ["Se", "4b", 0.3576, 0.2779, 0.2237]], "relaxed_in": "r²SCAN", "starting_structure": "a calculated one from the Open Quantum Materials Database"}, "values": {"host_band_gap_eV": 1.37, "stable_charges": [1, 0], "transition_levels": [{"charges": "+1/0", "above_valence_band_eV": 1.36, "below_conduction_band_eV": 0.01, "kind": "shallow donor"}], "formation_energy_with_fermi_level_at_valence_band_top_eV": {"+1": 0.11, "0": 1.47}, "formation_energy_with_fermi_level_in_mid_gap_eV": 0.8, "growth_for_these_energies": {"favours_the_defect": "most", "chemical_potentials_from_elements_at_0_K_eV": {"Mg": -2.38, "Cu": -0.02}, "in_equilibrium_with": ["the phases into which the crystal would decompose, in its place", "solid Cu₄Si from our own calculations", "solid Cu₃SiSe₄ from OQMD", "solid SiSe₂ (structure by analogy)", "solid Mg₂SiSe₄ from the Materials Project"]}}, "ground_state": {"method": "r²SCAN", "program": "our DFT code", "energy_above_hull_meV_per_atom": 21, "magnetic_order": "none"}, "notes_on_the_results": {"notes": ["Aligned by the mean electrostatic potential, HSE06's valence-band top lies 0.56 eV below r²SCAN's, and its conduction-band bottom 0.12 eV above r²SCAN's, whose gap is 0.69 eV with the supercell's settings. These values leave out spin–orbit coupling, which narrows the ground state's gap by 0.06 eV. Unless it is said below, a deep level stays put while those edges move, so its depth changes by that edge's shift.", "The level (+1/0) is shallow: no deeper state of its electron was found by a search that began in PBEsol, and a hydrogen-like model with a calculated band mass of 0.13 free-electron masses binds it by roughly 0.013 eV.", "At a charge of +1, it has 3 Se at 2.55 Å and 1 Te at 2.72 Å, where Cu had 3 Se at 2.43 Å and 1 Te at 2.56 Å.", "These energies put the crystal 21 meV per atom above its competing phases of other formulas, which is within the functional's error, so it is taken as level with them, which narrows the chemical potentials' range or fixes them.", "At a charge of −1 the extra electrons spread widely from each of the search's usual starting structures that settled in PBEsol, whose conduction band lies too low. So four distorted starting structures were relaxed again at a k-point where that band lies 0.34 eV higher. None gave a settled structure with those electrons localised in the gap. A DX centre isn't ruled out."]}, "run_times": {"this_property": ["Our DFT code, r²SCAN single point (8 atoms, 60 k-points): 6 s on 4 vCPUs (AMD EPYC 9R45).", "Our DFT code, HSE06 single point with band energies (8 atoms, 75 k-points, bands at 3 k-points): 87 s on 16 vCPUs (Intel Xeon 6975P-C).", "Our DFT code, r²SCAN single point with band energies (8 atoms, 5×5×5 k-mesh, bands at 4 k-points): 13 s on 4 vCPUs (Intel Xeon 6975P-C).", "Our DFT code, r²SCAN DFPT Γ-point phonons, permittivity and Born charges with their ground state (8 atoms, 200 k-points, further k-points of its own for the field's response): 3.0 min on 16 vCPUs (AMD EPYC).", "pydefect, finite-size charge corrections, 10 runs: 2 to 3 s each on 4 vCPUs (AMD EPYC), summing to 23 s.", "Its runs, timed or not, include those on the perfect crystal, and any on an element, but not those behind its hull of competing phases."]}}